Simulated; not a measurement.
{"formula": "SrAg2GaSn", "space_group": "Imm2", "property": "electric field gradients and quadrupole couplings", "method": {"name": "r²SCAN", "program": "dft", "known_error": "In our tests on 74 crystals, 83 quadrupole couplings of various elements lay typically 10% from the measured ones, and within 25% four times in five, though small ones can be far off."}, "notes": ["The gradients are for atoms at rest. Vzz is the tensor's principal value of largest size. A coupling is the size of eQVzz/h, for the isotope's tabulated quadrupole moment Q (Stone, IAEA, INDC(NDS)-0833, 2021). A site's number counts its element's sites in the structure's order.", "Spin–orbit coupling is left out, which can move the gradients at and beside Sn. In our tests it moved some heavy elements' by next to nothing, and Bi's in Bi₂Se₃ by over half."], "caution": "Some of these results are doubtful; see the notes after them.", "values": {"sites": {"Sr": {"Vzz_1e21_V_per_m2": -2.39, "asymmetry": 0.8, "isotope": "87Sr", "quadrupole_coupling_size_MHz": 17.6, "highest_NQR_line_MHz": 2.77}, "Ag1": {"Vzz_1e21_V_per_m2": 8.38, "asymmetry": 0.49}, "Ag2": {"Vzz_1e21_V_per_m2": -2.84, "asymmetry": 0.03}, "Ga": {"Vzz_1e21_V_per_m2": 1.14, "asymmetry": 0.82, "Vzz_axis": "along a", "isotope": "69Ga", "quadrupole_coupling_size_MHz": 4.73, "highest_NQR_line_MHz": 2.61}, "Sn": {"Vzz_1e21_V_per_m2": -7.56, "asymmetry": 0.48}}}, "structure": {"cell": {"a": 4.403, "b": 4.593, "c": 11.635}, "sites": [["Sr", "2a", 0, 0, 0], ["Ag", "2a", 0, 0, 0.3901], ["Ag", "2b", 0, 0.5, 0.73], ["Ga", "2a", 0, 0, 0.61], ["Sn", "2b", 0, 0.5, 0.252]], "relaxed_in": "r²SCAN", "starting_structure": "a calculated one from the Alexandria database"}, "ground_state": {"method": "r²SCAN", "program": "dft", "energy_above_hull_meV_per_atom": 38, "magnetic_order": "none"}, "notes_on_the_results": {"notes": ["At Ga, a coarser mesh of k-points changes the gradient by 6%.", "By Löwdin's projections, Ga's p orbital along the axis of Vzz holds 0.76 electrons, and the two across it 0.88 each on average. These counts move charge from anions to cations, so they compare only between sites with like neighbours, and to about 0.03 electron. In our tests an imbalance of under 0.2 electron followed the gradient poorly.", "At Sr, Ag1, Ag2 and Sn, a coarser mesh of k-points may change the gradient by up to a quarter, or by 0.04 × 10²¹ V/m² where it is small.", "Where the asymmetry is near 1, Vzz's sign and axis say little."]}, "run_times": {"this_property": ["r²SCAN single point with electric field gradients (5 atoms, 3,600 k-points): 25 s on 16 vCPUs (AMD EPYC).", "r²SCAN single point with electric field gradients (5 atoms, 1,600 k-points): 37 s on 4 vCPUs (AMD EPYC).", "r²SCAN single point (5 atoms, 864 k-points): 37 s on 4 vCPUs (AMD EPYC).", "Together these used 12 vCPU-minutes."]}}